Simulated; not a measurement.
{"formula": "PdPtCu2", "space_group": "P4/mmm", "property": "orbital make-up of the electronic states", "method": {"name": "r²SCAN, with Löwdin's projections of the states", "program": "our DFT code", "known_error": "In our tests on 61 crystals, our DFT code and VASP agreed within 0.05 eV on a centre and 1 point on a share nine times in ten, but another choice of orbitals often changes a share by 10 to 60% of itself, and typically moves a centre by 0.1 eV, or by 0.3 for an early metal's d and 0.7 for a metal's p."}, "notes": ["Our DFT code projects the states on free atoms' orbitals, made orthogonal by Löwdin's method, and our own script averages over energy, so counts and shares are approximate.", "A shell's centre is the mean energy of the middle 80% of its filled states, over all its element's atoms, and its marks are the means around their 10% and 90% points. Its count includes its share of the bonds, so a formally empty shell has one too.", "Energies are from the Fermi level, and states are counted down to −12 eV. A shell may have gaps between its marks, so its centre is a mean and needn't be a level. Weight in a distant band can pull a mark far out, and the centre too.", "Densities of states are of both spins, and are converged to about 5%, except beside narrow peaks and in dips. Those at the Fermi level are averaged over about 0.1 eV, so beside a steep edge they take in its tail.", "The rest of the states lies in shells that aren't named, such as most elements' outer s, or in no orbital, as between the atoms. Most metals' empty p shells aren't projected on, so their neighbours' counts and shares take in part of that weight.", "These states are calculated without spin–orbit coupling, which would split Pt 5d."], "caution": "The crystal's structure or ground state is in some doubt; see the notes after the results.", "structure": {"cell": {"a": 2.947, "c": 6.129}, "sites": [["Pd", "1a", 0, 0, 0], ["Pt", "1b", 0, 0, 0.5], ["Cu", "2h", 0.5, 0.5, 0.249]], "relaxed_in": "r²SCAN", "starting_structure": "a calculated one from the Alexandria database"}, "values": {"filled_shells": {"Pd 4d": {"electrons_per_atom": 9.5, "centre_eV": -2.38, "lower_mark_eV": -4.4, "upper_mark_eV": -0.4}, "Pt 5d": {"electrons_per_atom": 9.2, "centre_eV": -2.82, "lower_mark_eV": -5.1, "upper_mark_eV": -0.4}, "Cu 3d": {"electrons_per_atom": 9.7, "centre_eV": -2.1, "lower_mark_eV": -4.0, "upper_mark_eV": -0.7}}, "states_at_the_fermi_level_per_eV_per_atom": 0.79, "mean_states_per_eV_per_atom_in_ranges_from_the_fermi_level": {"−1.5 to 0 eV": 2.36, "−0.3 to 0 eV": 1.9, "0 to 0.3 eV": 0.36, "0 to 1.5 eV": 0.24}, "shares_at_the_fermi_level_percent": {"Cu 3d": 35, "Pt 5d": 34, "Pd 4d": 21, "the rest": 10}, "states_at_the_fermi_level_per_eV_per_atom_of_its_element": {"Pd 4d": 0.66, "Pt 5d": 1.05, "Cu 3d": 0.56}}, "ground_state": {"method": "r²SCAN", "program": "our DFT code", "energy_above_hull_meV_per_atom": 24, "magnetic_order": "none"}, "notes_on_the_results": {"notes": ["Within 1.5 eV of the Fermi level the density of states, per eV and atom and averaged over about 0.1 eV, is highest (4.48) at −1.45 eV. It stays above half of that from −1.73 to −1.02 eV, which reaches beyond those 1.5 eV. Within 1.5 eV of the Fermi level it is lowest (0.18) at +0.70 eV.", "The remaining notes are on the crystal's structure and ground state.", "Another structure of this formula, one from Alexandria in space group Cmmm, lies 14 meV per atom below the crystal."]}, "run_times": {"this_property": ["Our DFT code, r²SCAN single point with density of states (4 atoms, 864 k-points, 5,324-point k-mesh for the density of states): 38 s on 4 vCPUs (Intel Xeon)."]}}